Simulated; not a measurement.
{"material": "H-WTe₂ on GaS, antiparallel", "series": ["One layer on GaS, antiparallel, on a common lattice: the upper layer changes", "H-WTe₂ on one layer, antiparallel, on a common lattice: the lower layer changes"], "method": "Plane-wave PAW DFT in VASP, with static nuclei and a dipole correction, for a free-standing stack. It's relaxed in r²SCAN+rVV10 at 480 eV and 12×12 k-points, and again in each of rev-vdW-DF2, optB86b-vdW and LDA, on that method's own lattice. The layers are strained to one lattice, at which their tensions cancel, so there is no moiré. HSE06-D3(BJ) gives single points on the r²SCAN+rVV10 structures, at 350 eV and 9×9 k-points. Levels are generalised Kohn–Sham ones, on the mesh and the lines of symmetry, or for HSE06 on its mesh and at the main method's edges and valleys. Spin–orbit coupling is left out unless it's named, and starts with spin were tried in r²SCAN+rVV10. Each layer's type of structure is assumed, and it may never have been made in that form. The whole upper layer is shifted along the cell's long diagonal, and at each shift only its mean place in the plane is held. Each stacking keeps its symmetry, which in the hollows is threefold. Barriers and stresses are read from a Fourier series through those energies and slopes. Real bilayers switch by moving their walls, so the barrier gives no coercive field. The FFT grids are set by hand, so that compared runs share them, and VASP warns wherever one is under its accurate size.", "definitions": "In the eclipsed stacking the facing anions lie over each other, and the hollow ones are a third and two thirds of the cell's long diagonal from it. A stacking's letters are its planes' sites from the bottom, with capitals for the anions and a space between layers. Two layers are parallel if the sites run the same way from the first plane of each to its second. The binding energy is against the layers alone on the same lattice, per area of one interface, and a spacing is between the facing planes of atoms. The potential's step is the electrostatic potential in the vacuum above less that below, and so is positive where the dipole points up. An electron's vacuum level is that much higher below than above. The polarisation is the dipole per area, which is ε₀ times the step. The moved electrons are those that cross the middle of a gap as the layers are put together.", "known_errors": ["Against measurements, r²SCAN+rVV10's mean absolute error, as a share of their mean, is 16% for the steps of BN's and four dichalcogenides' parallel stacks of 2 to 6 layers (chiefly Wang et al., arXiv:2108.07659, and Cao et al., arXiv:2407.20303; 14 values, mostly too low; 18% in changes between like cases, with 13 of 16 the right way; mark met); 2.8% for a BN bilayer's steps up to 1.7 GPa (arXiv:2609.30491; 5 values, mostly too high; 13% in changes between like cases, with 10 of 10 the right way; mark met); 6% for the splittings at K between the layers of WSe₂ (2 values; 36% in changes between like cases, with 1 of 1 the right way; mark met); 7% for bilayers' shear modes (10 values, mostly too low; 29% in changes between like cases, with 4 of 4 the right way; mark met); 6% for their breathing modes (7 values, mostly too low; 48% in changes between like cases, with 5 of 5 the right way; mark met); 51% for a shear wall's width in WS₂ (Weston et al., arXiv:1911.12664, who don't define it; 1 value, too high; mark missed); 0.3% for hexagonal layers' lattice constants, against their bulk crystals' (11 values, mostly too high; 2.2% in changes between like cases, with 53 of 53 the right way; mark met); 1.6% for the distances between layers' middles, against their bulk crystals' (13 values, mostly too high; 3.4% in changes between like cases, with 67 of 67 the right way; mark met). The marks are our own, and were set beforehand.", "Barriers and binding energies weren't checked against measurements. In an early sample of these bilayers, the bridge's energy differs from the RPA's by 6% (40 cases, and 30% at worst) in r²SCAN+rVV10, and by 77% (40 cases, mostly above, and 124% at worst) in HSE06-D3(BJ). Neither the RPA nor HSE06-D3(BJ) has its own spacings, on which that energy depends steeply.", "The LDA has no long-range dispersion. Its binding energies in an early sample of bilayers differ from r²SCAN+rVV10's by 34% (144 cases, mostly below, and 50% at worst).", "In an early sample, Quantum ESPRESSO differs from VASP by 7% (47 cases, mostly below, and at worst −9.9 against +1.9 mV) in the step, and 11% (56 cases, mostly below, and 18% at worst) in the bridge's energy. Each such percentage is the sum of the differences' sizes over the sum of the values'. A later case can differ by more than the sample's worst.", "A Janus layer's own step differs between the codes through Quantum ESPRESSO's potentials, which were made for PBE. In one MoSSe layer its step is 11% under VASP's with PseudoDojo's and 5% over with SG15's, while harder potentials move VASP's by under 2%.", "Band edges and gaps weren't checked against measurements. These methods' gaps, HSE06's included, are usually under a free layer's quasiparticle gap."], "layers_from_the_bottom": [{"layer": "GaS", "structure": "of GaSe's type", "r²SCAN+rVV10": {"own_lattice_constant_A": 3.576, "strain_percent": -0.49, "size_of_its_own_step_V": 0.0}}, {"layer": "H-WTe₂", "structure": "trigonal prismatic (H)", "r²SCAN+rVV10": {"own_lattice_constant_A": 3.541, "strain_percent": 0.51, "size_of_its_own_step_V": 0.0}}], "symmetry": "The two hollow stackings aren't related by symmetry, so they can differ in energy, and their dipoles needn't be opposite.", "lattice_constant_A": {"r²SCAN+rVV10": 3.559, "rev-vdW-DF2": 3.565, "optB86b-vdW": 3.559, "LDA": 3.503}, "binding_energy_in_the_lower_hollow_meV_per_A2": {"r²SCAN+rVV10": 18.14, "LDA": 11.1}, "stackings": {"first hollow": {"sites": "AbbA BaB", "spacing_A": {"r²SCAN+rVV10": 3.41, "rev-vdW-DF2": 3.312, "optB86b-vdW": 3.314, "LDA": 3.195}, "potential's_step_mV": {"r²SCAN+rVV10": -9.4, "rev-vdW-DF2": 19.5, "optB86b-vdW": 19.7, "LDA": 25.6, "HSE06-D3(BJ)": -14.7}, "upward_force_left_on_the_upper_layer_eV_per_A_per_cell": {"HSE06-D3(BJ)": -0.125}, "electrons_moved_up_1e12_per_cm2": {"r²SCAN+rVV10": [-0.34]}, "shear_mode_of_rigid_layers_per_cm": {"r²SCAN+rVV10": 14.8, "rev-vdW-DF2": 15.3, "optB86b-vdW": 15.3, "LDA": 17.1}, "breathing_mode_of_rigid_layers_per_cm": {"r²SCAN+rVV10": 26.5, "rev-vdW-DF2": 27.5, "optB86b-vdW": 27.4, "LDA": 28.2}, "gap_eV": {"r²SCAN+rVV10": 1.126, "rev-vdW-DF2": 1.025, "rev-vdW-DF2 with spin–orbit coupling": 0.716, "optB86b-vdW": 1.022, "LDA": 1.055, "HSE06": 1.415}, "valence_and_conduction_edges_against_the_vacuum_above_eV": {"r²SCAN+rVV10": [-4.914, -3.788], "rev-vdW-DF2": [-4.965, -3.94], "rev-vdW-DF2 with spin–orbit coupling": [-4.69, -3.973], "optB86b-vdW": [-4.912, -3.889], "LDA": [-5.027, -3.971], "HSE06": [-5.027, -3.612]}, "their_places": {"r²SCAN+rVV10": ["K, with 0% and 100% on the layers from the bottom", "K, with 0% and 100% on the layers from the bottom"], "rev-vdW-DF2 with spin–orbit coupling": ["K, with 1% and 99% on the layers from the bottom", "K, with 2% and 98% on the layers from the bottom"], "HSE06": ["K, with 0% and 100% on the layers from the bottom", "K, with 0% and 100% on the layers from the bottom"]}}, "second hollow": {"sites": "AbbA CbC", "energy_over_the_first_hollow_meV_per_cell": {"r²SCAN+rVV10": 15.34, "optB86b-vdW": 14.38, "LDA": 23.25, "HSE06-D3(BJ)": 18.38}, "spacing_A": {"r²SCAN+rVV10": 3.466, "rev-vdW-DF2": 3.348, "optB86b-vdW": 3.359, "LDA": 3.28}, "potential's_step_mV": {"r²SCAN+rVV10": -22.7, "rev-vdW-DF2": 15.8, "optB86b-vdW": 14.2, "LDA": 15.2, "HSE06-D3(BJ)": -29.3}, "upward_force_left_on_the_upper_layer_eV_per_A_per_cell": {"HSE06-D3(BJ)": -0.118}, "electrons_moved_up_1e12_per_cm2": {"r²SCAN+rVV10": [0.02]}, "shear_mode_of_rigid_layers_per_cm": {"r²SCAN+rVV10": 11.6, "rev-vdW-DF2": 12.7, "optB86b-vdW": 12.5, "LDA": 12.2}, "breathing_mode_of_rigid_layers_per_cm": {"r²SCAN+rVV10": 24.0, "rev-vdW-DF2": 24.8, "optB86b-vdW": 24.7, "LDA": 23.1}, "gap_eV": {"r²SCAN+rVV10": 1.11, "rev-vdW-DF2": 1.001, "rev-vdW-DF2 with spin–orbit coupling": 0.701, "optB86b-vdW": 0.997, "LDA": 1.018, "HSE06": 1.4}, "valence_and_conduction_edges_against_the_vacuum_above_eV": {"r²SCAN+rVV10": [-4.901, -3.791], "rev-vdW-DF2": [-4.947, -3.945], "rev-vdW-DF2 with spin–orbit coupling": [-4.666, -3.965], "optB86b-vdW": [-4.894, -3.897], "LDA": [-5.0, -3.982], "HSE06": [-5.016, -3.615]}, "their_places": {"r²SCAN+rVV10": ["K, with 0% and 100% on the layers from the bottom", "K, with 0% and 100% on the layers from the bottom"], "rev-vdW-DF2 with spin–orbit coupling": ["K, with 0% and 100% on the layers from the bottom", "K, with 0% and 100% on the layers from the bottom"], "HSE06": ["K, with 0% and 100% on the layers from the bottom", "K, with 0% and 100% on the layers from the bottom"]}}, "bridge": {"sites": "midway between the hollows", "energy_over_the_first_hollow_meV_per_cell": {"r²SCAN+rVV10": 20.47, "LDA": 25.98, "HSE06-D3(BJ)": 32.18}, "spacing_A": {"r²SCAN+rVV10": 3.541, "LDA": 3.369}, "potential's_step_mV": {"r²SCAN+rVV10": -16.8, "LDA": 18.0, "HSE06-D3(BJ)": -23.2}, "upward_force_left_on_the_upper_layer_eV_per_A_per_cell": {"HSE06-D3(BJ)": -0.116}}, "eclipsed": {"sites": "AbbA AcA", "energy_over_the_first_hollow_meV_per_cell": {"r²SCAN+rVV10": 71.26, "optB86b-vdW": 72.63, "LDA": 67.98, "HSE06-D3(BJ)": 123.83}, "spacing_A": {"r²SCAN+rVV10": 4.03, "rev-vdW-DF2": 3.941, "optB86b-vdW": 3.932, "LDA": 3.922}, "potential's_step_mV": {"r²SCAN+rVV10": -14.3, "rev-vdW-DF2": 3.3, "optB86b-vdW": 1.6, "LDA": 10.5, "HSE06-D3(BJ)": -22.8}, "upward_force_left_on_the_upper_layer_eV_per_A_per_cell": {"HSE06-D3(BJ)": -0.098}}}, "sliding_between_the_hollows": {"change_in_the_step_from_the_first_to_the_second_mV": {"r²SCAN+rVV10": -13.3, "rev-vdW-DF2": -3.7, "optB86b-vdW": -5.6, "LDA": -10.4, "HSE06-D3(BJ)": -14.6}, "half_the_change_in_polarisation_pC_per_m": {"r²SCAN+rVV10": 0.059, "rev-vdW-DF2": 0.016, "optB86b-vdW": 0.025, "LDA": 0.046, "HSE06-D3(BJ)": 0.065}, "methods_agree_on_that_change's_sign": "yes", "methods_agree_on_the_lower_hollow": "yes", "barrier_from_the_lower_hollow_meV_per_cell": {"r²SCAN+rVV10": 21.64, "LDA": 28.46}, "barrier_from_the_lower_hollow_meV_per_A2": {"r²SCAN+rVV10": 1.972, "LDA": 2.678}, "barrier_from_the_higher_hollow_meV_per_cell": {"r²SCAN+rVV10": 6.3, "LDA": 5.21}, "largest_shear_stress_out_of_the_lower_hollow_MPa": {"r²SCAN+rVV10": 413.0, "optB86b-vdW": 417.0, "LDA": 532.0}}, "r²SCAN+rVV10_along_the_long_diagonal": {"shift_from_the_eclipsed_stacking_A": [0.0, 1.027, 2.055, 2.568, 3.082, 3.596, 4.11, 5.137], "energy_meV_per_cell": [71.26, 45.07, 0.0, 9.68, 20.47, 20.07, 15.34, 48.27], "spacing_A": [4.03, 3.755, 3.41, 3.47, 3.541, 3.513, 3.466, 3.784], "potential's_step_mV": [-14.3, -14.9, -9.4, -11.6, -16.8, -20.4, -22.7, -17.4]}, "r²SCAN+rVV10_structure_in_the_first_hollow": {"cell_A": [[3.0821, -1.7795, 0.0], [3.0821, 1.7795, 0.0], [0.0, 0.0, 26.0]], "fractional_positions": {"S": "0.0000 0.0000 0.2774; 0.0000 0.0000 0.4547", "Ga": "0.3333 0.3333 0.3191; 0.3333 0.3333 0.4129", "Te": "0.3333 0.3333 0.5858; 0.3333 0.3333 0.7238", "W": "0.0000 0.0000 0.6548"}}, "run_times": ["r²SCAN+rVV10 relaxation in VASP, 10 runs (3 to 4 atoms): 51 to 553 s each on 8 vCPUs (AMD EPYC).", "r²SCAN+rVV10 relaxation in VASP, 10 runs (4 to 7 atoms): 309 to 1,747 s each on 16 vCPUs (AMD EPYC, Intel Xeon).", "r²SCAN+rVV10 single point and bands in VASP, 2 runs (7 atoms): 349 to 504 s each on 32 vCPUs (AMD EPYC).", "r²SCAN+rVV10 single points in VASP, 2 runs (7 atoms): 699 to 757 s each on 16 vCPUs (AMD EPYC).", "rev-vdW-DF2 relaxation in VASP, 13 runs (3 to 7 atoms): 60 to 577 s each on 8 vCPUs (AMD EPYC, Intel Xeon).", "rev-vdW-DF2 relaxation in VASP, 5 runs (7 atoms): 391 to 601 s each on 16 vCPUs (AMD EPYC, Intel Xeon).", "rev-vdW-DF2 single point and bands in VASP, 2 runs (7 atoms): 180 to 238 s each on 16 vCPUs (AMD EPYC, Intel Xeon).", "rev-vdW-DF2 single point and bands with spin–orbit coupling in VASP, 2 runs (7 atoms): 832 to 2,377 s each on 32 vCPUs (AMD EPYC).", "rev-vdW-DF2 single points in VASP, 2 runs (7 atoms): 588 to 598 s each on 8 vCPUs (AMD EPYC).", "optB86b-vdW relaxation in VASP, 13 runs (3 to 7 atoms): 49 to 519 s each on 8 vCPUs (AMD EPYC, Intel Xeon).", "optB86b-vdW relaxation in VASP, 5 runs (7 atoms): 313 to 680 s each on 16 vCPUs (AMD EPYC, Intel Xeon).", "optB86b-vdW single point and bands in VASP, 2 runs (7 atoms): 219 to 307 s each on 16 vCPUs (AMD EPYC).", "optB86b-vdW single points in VASP, 2 runs (7 atoms): 869 to 1,004 s each on 8 vCPUs (AMD EPYC).", "LDA relaxation in VASP, 13 runs (3 to 7 atoms): 23 to 304 s each on 8 vCPUs (AMD EPYC, Intel Xeon).", "LDA relaxation in VASP, 5 runs (7 atoms): 253 to 699 s each on 16 vCPUs (AMD EPYC, Intel Xeon).", "LDA single point and bands in VASP, 2 runs (7 atoms): 107 to 117 s each on 16 vCPUs (AMD EPYC, Intel Xeon).", "LDA single points in VASP, 2 runs (7 atoms): 334 to 890 s each on 8 vCPUs (AMD EPYC).", "HSE06-D3(BJ) single point in VASP, 4 runs (7 atoms): 1,779 to 4,629 s each on 32 vCPUs (AMD EPYC).", "r²SCAN+rVV10 single points with spin in VASP, 2 runs (7 atoms): 539 to 556 s each on 16 vCPUs (AMD EPYC, Intel Xeon).", "r²SCAN+rVV10 single points of the layers, together and alone, in VASP, 2 runs (7 atoms): 286 to 355 s each on 16 vCPUs (AMD EPYC).", "r²SCAN+rVV10 relaxation in VASP (7 atoms): 731 s on 32 vCPUs (AMD EPYC)."]}